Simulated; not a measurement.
{"layers_of": "SiCl", "formula": "SiCl", "series": "Only the coverage changes.", "face": "tetragonal WSi₂(112)", "about": "Part of a network of reactions for the thermal atomic layer deposition of WSi2 on itself. The slab was cut from the crystal at rev-vdW-DF2's lattice (a = 3.226, c = 7.858 Å), and is 8.4 Å thick, with its lowest 57% of atoms held and Si outermost. In rev-vdW-DF2 it had the lowest surface energy of 19 endings of 9 low-index faces that aren't polar, each in its smallest cell, at chemical potentials midway between those of the film's equilibria with its two neighbouring solids. In rev-vdW-DF2's tests of this slab with Cl, CO and an adatom, a finer k-mesh than the energies' moved an energy of adsorption by up to 0.005 eV (0.3%), a wider cell (where the site was the same) by 0.04 eV (2.4%), and more held layers by 0.09 eV (5.5%), where the percentages are of those energies' mean size. Its outer atoms shift off their symmetric places, in patterns that lie within 0.02 eV a cell of one another. The film is taken to be this form of the crystal, though it may grow in another, or be amorphous.", "method": "Plane-wave PAW DFT in our DFT code. rev-vdW-DF2 made the structures and vibrations, from starts that learned potentials proposed, and r²SCAN+rVV10, optB88-vdW and RPBE are single points on those structures. optB88-vdW is close kin to rev-vdW-DF2, so their agreement shows little. RPBE has no dispersion, so it binds large fragments too weakly, to the slab and to each other. A star marks what is adsorbed. Energies are electronic, with no zero-point energy unless they say so. PET-MAD ran with D3 dispersion. The slab is W24Si60, with its lowest 48 atoms held, in a cell of 1.24 nm² by 27.5 Å, with a dipole correction. Its k-mesh is 2×2 shifted for structures and 3×3 for energies, which are extrapolated from a Gaussian smearing of 0.2 eV. Each energy had a search for lower electronic states. rev-vdW-DF2's also tested for a magnet, and the other methods have spin only where it found one. Each layer is the lowest that was found with every copy whole and touching the slab, and with no atom of the slab over about 1.8 Å from its site. It has to repeat with the cell, so an order that doesn't fit is missed. Copies may not come within bonding distance, of about 1.25 single bonds, except by metal, Si or B atoms, or as bare P. Nothing here tests a layer against breaking up, or against a compound of the film.", "known_errors": ["Against 9 binding energies of H, O and small molecules on Ru, Rh and Ir, derived from measurements, the mean absolute error was 0.33 eV (29% of the mean size) in rev-vdW-DF2, 0.49 (43%) in r²SCAN+rVV10, 0.33 (29%) in optB88-vdW and 0.29 (25%) in RPBE. In rev-vdW-DF2, all of them were too strong. RPBE's error is mostly that of NH₃ and two alkanes, which it binds too weakly or not at all. In rev-vdW-DF2, 7 differences between them of over 0.2 eV (0.61 on average) were 25% off, and 100% had the right sign. So rev-vdW-DF2 missed our pass mark (0.2 eV and 25%, with differences under 50% off and 85% right in sign). Trends between faces are barely tested. No measured case had a halogen, a precursor or a large ligand, or was on Mo or a compound.", "Against the 7 densest layers seen in vacuum on Ru and Rh, the mean absolute error was 0.10 of a layer (17% of the mean size) in rev-vdW-DF2, 0.14 (23%) in r²SCAN+rVV10, 0.10 (17%) in optB88-vdW and 0.08 (14%) in RPBE. Ours end where one more molecule binds by under 30 kT, partly at assumed temperatures, and Cl's and Br's were 56% and 31% too dense in rev-vdW-DF2, though slow sticking may limit the measured ones. Against 2 measured falls of binding with coverage on Ru, the mean absolute error was 0.18 eV (41% of the mean size) in rev-vdW-DF2, 0.15 (34%) in r²SCAN+rVV10, 0.18 (40%) in optB88-vdW and 0.07 (16%) in RPBE. So rev-vdW-DF2 met our pass mark (20% in the layers, and 0.2 eV and 50% in the falls). No measured case was of a large ligand, or on Mo or a compound.", "For 42 random fragments and faces, a search twice as long from another seed differed by 0.010 eV a copy on average over 216 counts (4% of their mean change with coverage), and 0.24 at worst, where no atom of the slab had moved by over 0.8 Å. Where one had, it was 0.037 eV a copy on average over 69 counts (11% of their mean change with coverage), and 0.23 at worst.", "In 54 random cases with no spin in the narrower cells, VASP's r²SCAN+rVV10 gave the changes in a copy's mean energy with coverage within 0.011 eV of this program's on average (2.4% of their mean size), and 0.05 eV at worst."], "search": "At each count the learned potential PET-MAD began 80 to 96 relaxations, of ordered and random arrangements and of changes to the lowest. Another learned potential also ranked the lowest, with short anneals. DFT relaxed up to 4 of each count, and a lower one may exist.", "reaction": "SiH4(g) + HCl(g) → SiCl* + 2.5 H2(g)", "how_to_read": "A further copy's energy is the mean for those added since the row before. Structures have z from the clean slab's highest atom. Only the last listed copy vibrates, with everything else still, and it needn't be a typical one.", "clean_face_in_rev-vdW-DF2": {"sides_Å": [[12.88, 0.0], [-3.26, 9.66]], "repeats_of_its_smallest_cell": 6, "work_function_eV": 4.63, "highest_atoms_Å": "Si 4.67 4.68 -1.62; Si 7.90 1.46 -1.62; Si 11.11 4.68 -1.62; Si 1.46 1.46 -1.62; Si 1.44 7.89 -1.62; Si 7.88 7.90 -1.62; W 7.12 3.92 -1.21; W 10.36 0.70 -1.21; W 0.68 3.92 -1.21; W 3.92 0.70 -1.21; W 3.89 7.14 -1.21; W 10.33 7.14 -1.21; Si 6.29 6.27 -0.50; Si 9.53 3.05 -0.50; Si -0.15 6.27 -0.50; Si 3.09 3.05 -0.50; Si 3.06 9.49 -0.50; Si 9.50 9.49 -0.50; Si 5.70 2.22 0.00; Si 5.67 8.66 0.00; Si 12.14 2.22 0.00; Si -0.76 8.66 0.00; Si 2.47 5.44 0.00; Si 8.91 5.44 0.00"}, "layers": [{"copies": 1, "per_nm²": 0.8, "each_further_copy_eV": {"rev-vdW-DF2": -1.12, "r²SCAN+rVV10": -1.16, "optB88-vdW": -1.08, "RPBE": -0.64, "range": "0.52 eV, 52% of their mean size (0.08 eV without RPBE)", "signs": "agree"}, "in_rev-vdW-DF2": {"copies_by_their_bonds": {"Si to 2 Si and 1 W": 1}, "bonds_to_the_slab_Å": {"Si–Si": "2.29 to 2.30", "Si–W": "2.51"}, "mean_bader_charge_e": -0.08, "work_function_eV": 4.72, "largest_move_of_a_slab_atom_Å": 0.53, "the_last_copy's_wavenumbers_cm-1": "59 62 203 215 327 557", "structure_Å": "Si 3.95 8.28 1.03; Cl 3.08 8.08 2.90"}}, {"copies": 4, "per_nm²": 3.2, "each_further_copy_eV": {"rev-vdW-DF2": -1.39, "r²SCAN+rVV10": -1.41, "optB88-vdW": -1.28, "RPBE": -0.87, "range": "0.54 eV, 44% of their mean size (0.13 eV without RPBE)", "signs": "agree"}, "mean_of_all_copies_eV": {"rev-vdW-DF2": -1.32, "r²SCAN+rVV10": -1.35, "optB88-vdW": -1.23, "RPBE": -0.82}, "in_rev-vdW-DF2": {"copies_by_their_bonds": {"Si to 2 Si and 1 W": 4}, "bonds_to_the_slab_Å": {"Si–Si": "2.29 to 2.76", "Si–W": "2.65 to 2.67"}, "to_the_nearest_other_copy_Å": "2.39", "contacts_of_bonding_length_between_copies": {"Si–Si": 2}, "mean_bader_charge_e": -0.05, "work_function_eV": 5.25, "largest_move_of_a_slab_atom_Å": 0.46, "the_last_copy's_wavenumbers_cm-1": "72 87 158 214 363 499", "structure_Å": "Si 7.35 9.04 1.14; Cl 7.52 10.25 2.84; Si 0.91 9.04 1.14; Cl 1.08 10.25 2.84; Si 9.04 7.35 1.14; Cl 10.16 7.48 2.89; Si 2.60 7.35 1.14; Cl 3.72 7.48 2.89"}}, {"copies": 6, "per_nm²": 4.8, "mean_of_all_copies_eV": {"rev-vdW-DF2": -1.32, "r²SCAN+rVV10": -1.33, "optB88-vdW": -1.24, "RPBE": -0.78}, "in_rev-vdW-DF2": {"copies_by_their_bonds": {"Si to 2 Si and 1 W": 4, "Si to 3 Si and 1 W": 2}, "bonds_to_the_slab_Å": {"Si–Si": "2.27 to 2.88", "Si–W": "2.57 to 2.71"}, "to_the_nearest_other_copy_Å": "2.38 to 4.08", "contacts_of_bonding_length_between_copies": {"Si–Si": 3}, "mean_bader_charge_e": -0.04, "work_function_eV": 5.41, "largest_move_of_a_slab_atom_Å": 1.66, "the_last_copy_is_bonded": "Si to 3 Si and 1 W", "the_last_copy's_wavenumbers_cm-1": "67 79 181 235 346 543", "structure_Å": "Si 4.07 -0.53 1.16; Cl 4.20 0.66 2.87; Si 9.09 7.31 1.15; Cl 10.24 7.43 2.89; Si 7.43 9.03 1.20; Cl 7.63 10.28 2.86; Si 2.33 7.27 1.05; Cl 3.48 7.43 2.85; Si 1.56 5.01 0.96; Cl 0.87 4.29 2.79; Si 6.00 4.05 1.17; Cl 6.98 4.33 2.97"}}, {"copies": 8, "per_nm²": 6.4, "mean_of_all_copies_eV": {"rev-vdW-DF2": -1.25, "r²SCAN+rVV10": -1.23, "optB88-vdW": -1.18, "RPBE": -0.65}, "in_rev-vdW-DF2": {"copies_by_their_bonds": {"Si to 2 Si and 1 W": 4, "Si to 3 Si and 1 W": 2, "Si to 3 Si": 1, "Si to 4 Si": 1}, "bonds_to_the_slab_Å": {"Si–Si": "2.28 to 2.77", "Si–W": "2.48 to 2.67"}, "to_the_nearest_other_copy_Å": "2.37 to 3.66", "contacts_of_bonding_length_between_copies": {"Si–Si": 3}, "mean_bader_charge_e": -0.07, "work_function_eV": 5.47, "largest_move_of_a_slab_atom_Å": 1.54, "the_last_copy_is_bonded": "Si to 4 Si", "the_last_copy's_wavenumbers_cm-1": "95 103 177 260 311 540", "structure_Å": "Si 4.03 -0.58 1.17; Cl 3.89 0.51 2.94; Si 9.06 7.26 1.04; Cl 10.26 7.49 2.75; Si 7.46 9.00 1.14; Cl 7.66 10.13 2.89; Si 2.24 7.14 0.97; Cl 3.28 7.17 2.85; Si 1.46 4.82 0.90; Cl 0.97 4.15 2.80; Si 5.96 4.27 1.13; Cl 6.84 4.61 2.97; Si 10.25 3.56 1.61; Cl 10.39 4.01 3.61; Si 7.32 0.84 1.52; Cl 7.22 0.80 3.58"}}, {"copies": 10, "per_nm²": 8.0, "mean_of_all_copies_eV": {"rev-vdW-DF2": -1.24, "r²SCAN+rVV10": -1.23, "optB88-vdW": -1.18, "RPBE": -0.6}, "in_rev-vdW-DF2": {"copies_by_their_bonds": {"Si to 2 Si and 1 W": 6, "Si to 2 Si": 4}, "bonds_to_the_slab_Å": {"Si–Si": "2.33 to 2.93", "Si–W": "2.61 to 2.72"}, "to_the_nearest_other_copy_Å": "2.38 to 2.41", "contacts_of_bonding_length_between_copies": {"Si–Si": 8}, "mean_bader_charge_e": -0.02, "work_function_eV": 5.68, "largest_move_of_a_slab_atom_Å": 0.51, "the_last_copy_is_bonded": "Si to 2 Si and 1 W", "the_last_copy's_wavenumbers_cm-1": "93 116 170 279 317 442", "structure_Å": "Si 0.86 5.04 1.32; Cl 0.54 3.94 3.05; Si 7.30 5.04 1.32; Cl 6.98 3.94 3.05; Si 0.53 0.58 1.86; Cl 0.56 0.71 3.94; Si 6.97 0.58 1.86; Cl 7.00 0.71 3.93; Si 9.16 1.11 1.11; Cl 10.28 1.55 2.81; Si 2.72 1.11 1.11; Cl 3.84 1.55 2.81; Si 7.32 7.37 1.87; Cl 7.15 7.72 3.91; Si 0.88 7.37 1.87; Cl 0.71 7.72 3.91; Si 9.61 7.89 1.34; Cl 10.54 6.73 2.87; Si 3.17 7.89 1.34; Cl 4.10 6.73 2.87"}}, {"copies": 12, "per_nm²": 9.6, "mean_of_all_copies_eV": {"rev-vdW-DF2": -1.11, "r²SCAN+rVV10": -1.08, "optB88-vdW": -1.04, "RPBE": -0.4}, "in_rev-vdW-DF2": {"copies_by_their_bonds": {"Si to 2 Si and 1 W": 4, "Si to 2 Si": 4, "Si to 3 Si and 1 W": 2, "Si to 3 Si": 2}, "bonds_to_the_slab_Å": {"Si–Si": "2.39 to 2.89", "Si–W": "2.55 to 2.66"}, "to_the_nearest_other_copy_Å": "2.34 to 2.52", "contacts_of_bonding_length_between_copies": {"Si–Si": 9}, "mean_bader_charge_e": -0.02, "work_function_eV": 5.66, "largest_move_of_a_slab_atom_Å": 0.83, "the_last_copy_is_bonded": "Si to 2 Si and 1 W", "the_last_copy's_wavenumbers_cm-1": "133 136 174 264 308 453", "structure_Å": "Si 0.97 2.82 1.13; Cl 0.67 3.92 2.85; Si 10.73 -0.44 1.11; Cl 10.46 0.76 2.80; Si 4.80 6.64 1.33; Cl 3.84 7.42 3.05; Si 10.21 3.67 1.85; Cl 10.39 3.79 3.92; Si 7.16 0.87 1.87; Cl 7.29 0.85 3.95; Si 1.10 7.46 1.56; Cl 0.61 7.10 3.55; Si 4.04 4.39 1.68; Cl 3.77 4.08 3.71; Si 14.10 0.55 1.62; Cl 13.54 0.45 3.62; Si 7.11 7.03 1.89; Cl 7.29 7.20 3.95; Si 4.85 0.26 1.31; Cl 3.82 0.89 3.04; Si 10.65 5.87 1.12; Cl 10.41 7.10 2.77; Si 7.83 3.12 1.32; Cl 7.00 4.12 3.00"}}, {"copies": 13, "per_nm²": 10.5, "mean_of_all_copies_eV": {"rev-vdW-DF2": -0.99, "r²SCAN+rVV10": -0.95, "optB88-vdW": -0.92, "RPBE": -0.27}, "in_rev-vdW-DF2": {"copies_by_their_bonds": {"Si to 2 Si and 1 W": 4, "Si to 2 Si": 3, "Si to 3 Si and 1 W": 2, "Si to 3 Si": 2, "no bond to the slab": 1, "Si to 1 Si": 1}, "bonds_to_the_slab_Å": {"Si–Si": "2.39 to 2.92", "Si–W": "2.57 to 2.67"}, "to_the_nearest_other_copy_Å": "2.32 to 2.51", "contacts_of_bonding_length_between_copies": {"Si–Si": 11, "Cl–Si": 2}, "mean_bader_charge_e": -0.01, "work_function_eV": 5.68, "largest_move_of_a_slab_atom_Å": 0.86, "the_last_copy_is_bonded": "Si to 1 Si", "the_last_copy's_wavenumbers_cm-1": "143 161 183 258 342 460", "structure_Å": "Si 1.00 2.73 1.18; Cl 0.71 4.18 2.65; Si 10.94 -0.02 1.36; Cl 9.78 0.80 2.99; Si 4.87 6.81 1.31; Cl 3.84 7.42 3.07; Si 10.17 3.64 1.91; Cl 10.33 3.97 3.96; Si 7.03 0.90 1.88; Cl 6.80 0.94 3.96; Si 1.31 7.35 1.45; Cl 0.70 7.09 3.44; Si 4.18 4.42 1.62; Cl 3.79 4.02 3.62; Si 0.10 0.83 2.33; Cl -0.27 1.57 4.25; Si 7.17 7.33 1.88; Cl 7.30 7.27 3.96; Si 4.84 0.12 1.21; Cl 3.62 0.86 2.94; Si 10.65 5.74 0.96; Cl 10.35 6.98 2.79; Si 7.81 3.16 1.31; Cl 7.01 4.20 2.97; Si -1.40 9.01 2.72; Cl -1.40 8.86 4.84"}}], "denser_layers": "With 14 copies DFT's relaxations left no such layer: a copy broke up (3 starts). So the last row is where the search ended, and a real layer may saturate before or after it.", "lower_structures": ["In rev-vdW-DF2, with 12 in the cell, a start in which a copy broke up ended 0.27 eV a cell lower, so that layer is at best metastable."], "whether_the_methods_agree_on_further_copies": {"margin_eV": 0.05, "on_each_member's_sign": {"agree": 2, "disagree": 0}, "on_each_pair's_order": {"agree": 1, "disagree": 0}}, "doubts": ["Some of these results are doubtful; see the notes after them."], "notes_on_the_results": {"doubts": ["With 6, 8, 12, 13 in the cell, atoms of the slab move by up to 1.7 Å, which the listed structures don't show. So those energies include a lifting of atoms or a rebuilding of the face, which wasn't searched for itself. They can lie several eV a cell above the lowest, so no further copy's energy is listed between such a row and the next."]}, "run_times": ["a search for a fragment's layers with the learned potential PET-MAD (120 atoms): 3,816 s on 16 vCPUs (AMD EPYC).", "anneals by molecular dynamics, and relaxations with a learned potential, and not DFT, 8 runs (86 to 112 atoms): 90 to 120 s each on one shared H100.", "relaxations with a learned potential, and not DFT, 8 runs (86 to 112 atoms): 1 to 3 s each on one shared H100.", "rev-vdW-DF2 relaxation of a slab in our DFT code, 31 runs (84 to 112 atoms): 26 to 274 s each on 16 vCPUs (AMD EPYC).", "rev-vdW-DF2 single point on a slab in our DFT code, with a search for lower electronic states, 9 runs (84 to 110 atoms): 15 to 394 s each on 16 vCPUs (AMD EPYC).", "r²SCAN+rVV10 single point on a slab in our DFT code, with a search for lower electronic states, 8 runs (84 to 110 atoms): 90 to 180 s each on 16 vCPUs (AMD EPYC).", "optB88-vdW single point on a slab in our DFT code, with a search for lower electronic states, 8 runs (84 to 110 atoms): 30 to 63 s each on 16 vCPUs (AMD EPYC).", "RPBE single point on a slab in our DFT code, with a search for lower electronic states, 8 runs (84 to 110 atoms): 32 to 48 s each on 16 vCPUs (AMD EPYC, Intel Xeon).", "rev-vdW-DF2 force constants of an adsorbate by finite differences in our DFT code, 7 runs (86 to 110 atoms): 185 to 266 s each on 16 vCPUs (AMD EPYC)."]}